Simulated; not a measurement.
{"formula": "K2Ta4O11", "space_group": "R-3c", "property": "band gap", "method": {"name": "HSE06, without phonons or spin–orbit coupling, but for the values that name the coupling", "program": "dft"}, "notes": ["The change that spin–orbit coupling makes to the gap is from HSE06 made self-consistent with it.", "HSE06's band edges weren't searched for again with the coupling, so its gap with that may really be narrower.", "Coordinates of k are in the reciprocal axes of the conventional cell."], "caution": "The crystal's structure or ground state is in some doubt; see the notes after the results.", "values": {"band_gap_eV": 4.89, "gap_type": "indirect", "valence_top_at": "Γ", "conduction_bottom_at": "zone-boundary point k = (0, 0.5, 1)", "least_direct_gap_eV": 5.05, "least_direct_gap_at": "zone-boundary point k = (0, 0.5, 1)", "band_gap_with_spin_orbit_eV": 4.76, "least_direct_gap_with_spin_orbit_eV": 5.0}, "structure": {"cell": {"a": 6.284, "c": 36.95}, "sites": [["K", "12c", 0, 0, 0.174], ["Ta", "6b", 0, 0, 0], ["Ta", "18e", 0.3653, 0, 0.25], ["O", "12c", 0, 0, 0.0936], ["O", "18e", 0.7551, 0, 0.25], ["O", "36f", 0.0387, 0.2717, 0.5316]], "relaxed_in": "r²SCAN", "starting_structure": "a calculated one from the Materials Project"}, "ground_state": {"method": "r²SCAN", "program": "dft", "energy_above_hull_meV_per_atom": 0, "band_gap_eV": 3.87, "band_gap_with_spin_orbit_eV": 3.74, "magnetic_order": "none"}, "notes_on_the_results": {"notes": ["The remaining notes are on the crystal's structure and ground state.", "The ground state's band edges weren't searched for again with spin–orbit coupling, so its gap with that may be too wide."], "on_the_method": {"known_error": "In our tests on 35 oxides of early transition metals to which it gave over 4 eV, HSE06's gap was always wider than the measured one, mostly an edge of absorption, by 1.0 eV on average."}}, "run_times": {"this_property": ["HSE06 single point with band energies (34 atoms, 16 k-points, bands at 2 k-points): 55 s on 16 vCPUs (AMD EPYC).", "HSE06 single point (34 atoms, 16 k-points): 25 s on 16 vCPUs (AMD EPYC).", "HSE06+SOC single point (34 atoms, 16 k-points): 65 s on 32 vCPUs (AMD EPYC).", "Together these used 56 vCPU-minutes."]}}